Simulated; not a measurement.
{"material": "amorphous SiO₂/largely crystalline HfO₂ with an oxide layer of 50% B and 50% La", "family": "dipole layers between amorphous silica and largely crystalline hafnia", "design": {"dopant": "B", "codopant": "La", "share": 50}, "added_cations_1e14_per_cm2": {"B": 3.63, "La": 3.63}, "method": "Learned potentials made this structure. NEP89 quenched the two films, and PET-MAD relaxed them, and then, with every mass set to 25 u, melted the middle of the stack at 5000 K, held it at 3200 K for 4.5 ps, cooled it to 1400 K in 9 ps and then to 100 K, and relaxed it. r²SCAN at 500 eV (PAW, Γ point, dipole correction) then relaxed it for up to 12 steps, towards 0.12 eV/Å. Atoms tagged 0 stayed where the potentials put them, and those tagged 2 moved as one body. The undoped stacks' and crystalline oxides' values were calculated beforehand in the DFT code, with the same PAW files. A threshold shift is the vacuum step of a blank, which is the same stack with a layer of HfO₂, less this stack's.", "check_against_measurements": "This method missed its check: for six elements, differences between mean shifts were 0.32 V off, where 0.25 was allowed and predicting no change gives 0.44. That supports a large change's direction, and not its size. The other quantities are unchecked.", "limits": "There is no silicon channel, gate metal or fixed charge, and the layer was put at the interface by hand. The potentials have no explicit long-range electrostatics. PET-MAD's energies favour large dipoles more than r²SCAN's do, so it probably exaggerates differences between layers. The slab's free faces can set its gap. The melt's height is fixed by an assumed volume for each oxide, which the added thickness mostly repeats.", "note": "This is one small glass. Its step scatters from glass to glass by 0.6 to 1.2 V, depending on the layer, so only the mean of many is a prediction. A state's shares are as the DFT code divides it among the atoms, and another division would give other shares.", "zero_of_the_shifts": "The blank only adds HfO₂ to HfO₂, which should shift nothing, yet its vacuum step lies 0.26 ± 0.05 V from that of the stack with no layer, for an unknown cause. So the zero of these shifts is unsure by about that much, and those from the blank were mostly more negative than the measured ones.", "threshold_shift_of_all_cells_V": {"mean": -0.439, "standard_error": 0.071, "cells": 127, "mean_from_the_stack_with_no_layer": -0.179}, "r2SCAN": {"vacuum_step_hafnia_less_silica_eV": -1.383, "slab_gap_eV": 4.503, "highest_filled_state_shares": {"Si": 0.02, "O": 0.95, "Hf": 0.01, "La": 0.02, "B": 0.01}, "lowest_empty_state_shares": {"Si": 0.0, "O": 0.39, "Hf": 0.61, "La": 0.0, "B": 0.0}, "threshold_shift_V": -0.7, "largest_force_left_eV_per_angstrom": 0.392, "dopants": {"B": {"effective_coordination_number": 2.93, "oxygen_bond_angstrom": 1.371, "share_of_its_oxygens_on_Si": 0.25, "share_of_its_oxygens_on_Hf": 0.5}, "La": {"effective_coordination_number": 5.27, "oxygen_bond_angstrom": 2.43, "share_of_its_oxygens_on_Si": 0.5, "share_of_its_oxygens_on_Hf": 0.5}}, "Si_O_Si_bridges": 42, "oxygens_on_one_Si": 12, "O_O_bonds": 0}, "structure_from_the_learned_potentials": {"cell_angstrom": [10.5, 10.5, 29.0], "elements": "Si Si Si O O Si O Si O O O O O Si O Si O Si O O O Si O O Si O O O O O Si Si Si O Si Si O Si O O O O Si O Si O O O O O Si Si O O O Si Si O O O Si O O Si O O O O O O O O Hf O O O Hf O O O O O O O O O O O Hf Hf O O O O Hf O Hf Hf Hf Hf Hf O O O O Hf O Hf O Hf Hf O O O O Hf O O Hf O Hf Hf Hf O O Hf Hf O Hf Hf O O O O Hf O O O O O O O O O O La O O B O La La O La O O B O O O O B B O", "tags": "10000010011110101010001000001111110011000001101000111111111011110110100012221221221222211111122111212121121212221121112221122111221221211122122111111111111111111111", "positions_angstrom": [[5.373, 8.524, 12.034], [4.351, 6.326, 8.904], [2.448, 8.462, 8.055], [2.838, 4.144, 6.215], [7.627, 9.33, 5.357], [5.653, 1.527, 7.804], [5.175, 0.708, 9.119], [7.677, 0.293, 6.052], [6.146, 0.677, 6.485], [2.692, 3.742, 14.818], [8.527, 7.897, 12.474], [3.991, 6.184, 10.464], [6.549, 9.611, 12.357], [7.079, 5.138, 6.157], [8.94, 10.456, 11.978], [1.261, 4.443, 6.465], [2.094, 4.415, 10.421], [0.442, 7.311, 6.406], [4.606, 9.038, 10.707], [1.574, 8.473, 6.672], [0.241, 3.421, 5.664], [9.214, 2.897, 5.98], [7.987, 5.396, 12.469], [8.537, 1.519, 5.321], [8.112, 7.9, 5.987], [5.745, 7.101, 8.746], [7.882, 7.853, 7.608], [10.353, 6.924, 7.857], [10.134, 3.6, 10.411], [0.691, 0.487, 11.106], [0.102, 7.54, 9.366], [9.794, 10.331, 10.594], [7.689, 6.739, 11.652], [0.178, 6.142, 10.154], [7.291, 6.694, 8.597], [4.309, 4.074, 6.894], [5.325, 8.14, 15.729], [8.071, 9.418, 12.838], [3.362, 9.729, 8.403], [4.557, 2.524, 7.206], [8.149, 4.062, 5.596], [8.451, 0.153, 7.47], [8.473, 1.536, 8.338], [9.722, 8.822, 9.987], [4.058, 10.271, 9.791], [7.405, 5.312, 7.749], [1.517, 8.321, 9.362], [3.285, 7.091, 7.969], [7.002, 2.208, 8.408], [9.685, 7.836, 5.553], [4.756, 1.169, 14.965], [8.678, 4.997, 13.921], [8.006, 6.617, 10.051], [4.564, 8.28, 13.425], [7.98, 5.643, 15.248], [2.062, 0.646, 12.023], [3.162, 3.102, 13.401], [9.105, 1.011, 9.729], [10.256, 4.892, 13.651], [4.376, 4.826, 8.328], [2.984, 5.332, 11.412], [6.133, 7.128, 11.74], [3.735, 4.238, 12.401], [0.653, 4.609, 9.696], [0.984, 4.418, 8.085], [3.188, 0.629, 10.851], [1.926, 2.255, 12.606], [9.368, 2.627, 7.578], [8.307, 9.744, 14.43], [7.318, 6.586, 5.423], [1.026, 5.926, 5.827], [5.529, 4.662, 5.968], [8.927, 0.857, 18.158], [3.739, 6.354, 21.857], [6.226, 1.107, 23.616], [3.739, 9.853, 21.858], [3.603, 1.081, 18.242], [6.269, 6.354, 21.659], [1.022, 6.35, 21.68], [4.98, 4.679, 20.003], [6.226, 4.605, 23.613], [3.427, 1.1, 23.676], [4.949, 1.184, 19.936], [8.666, 8.101, 23.679], [0.981, 4.6, 23.636], [6.226, 8.11, 23.609], [8.996, 2.847, 21.864], [4.433, 2.97, 17.972], [6.242, 9.977, 19.482], [1.022, 9.855, 19.433], [2.239, 1.135, 19.756], [10.326, 4.57, 20.094], [5.489, 8.103, 20.021], [6.268, 9.861, 21.655], [2.278, 6.351, 23.259], [5.249, 10.199, 14.602], [2.709, 3.967, 16.944], [1.19, 6.328, 19.584], [10.114, 1.098, 22.159], [6.055, 2.985, 19.413], [7.519, 9.852, 23.244], [10.218, 0.956, 19.96], [1.023, 9.852, 21.678], [10.413, 10.068, 17.762], [2.073, 4.502, 18.87], [2.278, 2.849, 23.259], [7.478, 4.5, 20.017], [10.111, 4.598, 22.162], [0.126, 8.092, 20.044], [7.519, 6.351, 23.246], [2.278, 9.851, 23.26], [8.996, 9.849, 21.862], [7.344, 1.326, 19.337], [1.832, 2.267, 17.528], [6.271, 2.85, 21.656], [0.972, 2.763, 19.43], [10.294, 6.128, 18.081], [7.306, 3.552, 17.67], [7.519, 2.848, 23.245], [3.426, 8.101, 23.675], [4.857, 4.603, 22.14], [6.893, 3.722, 15.755], [6.198, 6.237, 19.57], [1.023, 2.845, 21.677], [3.742, 2.852, 21.86], [8.847, 4.635, 18.647], [3.666, 8.258, 17.332], [0.983, 5.087, 16.358], [4.856, 8.105, 22.138], [4.859, 1.103, 22.139], [10.278, 7.132, 15.921], [0.982, 8.102, 23.636], [8.665, 4.598, 23.677], [7.776, 9.471, 18.334], [10.112, 8.101, 22.161], [9.782, 2.818, 18.23], [7.762, 6.383, 18.288], [4.26, 1.94, 13.617], [0.983, 1.102, 23.636], [8.669, 1.097, 23.678], [8.472, 0.832, 16.204], [8.996, 6.35, 21.867], [3.425, 4.602, 23.674], [2.427, 9.882, 17.906], [8.144, 3.432, 14.118], [9.979, 2.721, 12.458], [5.961, 2.047, 15.538], [2.106, 10.228, 13.305], [4.745, 5.883, 16.716], [2.569, 7.498, 18.875], [1.447, 10.45, 15.609], [1.746, 6.452, 14.472], [5.379, 4.947, 15.994], [7.86, 7.878, 16.536], [5.221, 6.652, 17.762], [2.2, 6.349, 12.344], [5.004, 8.856, 14.621], [3.557, 1.045, 16.045], [2.527, 8.432, 15.718], [10.002, 0.978, 14.377], [4.904, 9.904, 17.992], [8.931, 0.449, 14.992], [0.176, 6.132, 16.742], [3.39, 6.031, 16.54]]}, "structure_after_r2SCAN": {"cell_angstrom": [10.5, 10.5, 29.0], "elements": "Si Si Si O O Si O Si O O O O O Si O Si O Si O O O Si O O Si O O O O O Si Si Si O Si Si O Si O O O O Si O Si O O O O O Si Si O O O Si Si O O O Si O O Si O O O O O O O O Hf O O O Hf O O O O O O O O O O O Hf Hf O O O O Hf O Hf Hf Hf Hf Hf O O O O Hf O Hf O Hf Hf O O O O Hf O O Hf O Hf Hf Hf O O Hf Hf O Hf Hf O O O O Hf O O O O O O O O O O La O O B O La La O La O O B O O O O B B O", "tags": "10000010011110101010001000001111110011000001101000111111111011110110100012221221221222211111122111212121121212221121112221122111221221211122122111111111111111111111", "positions_angstrom": [[5.335, 8.501, 11.974], [4.351, 6.326, 8.904], [2.448, 8.462, 8.055], [2.838, 4.144, 6.215], [7.627, 9.33, 5.357], [5.653, 1.527, 7.804], [5.197, 0.695, 9.113], [7.677, 0.293, 6.052], [6.146, 0.677, 6.485], [2.318, 3.419, 14.666], [8.479, 7.971, 12.479], [4.02, 6.109, 10.454], [6.483, 9.64, 12.263], [7.079, 5.138, 6.157], [8.94, 10.449, 11.929], [1.261, 4.443, 6.465], [1.998, 4.399, 10.391], [0.442, 7.311, 6.406], [4.584, 8.988, 10.635], [1.574, 8.473, 6.672], [0.241, 3.421, 5.664], [9.214, 2.897, 5.98], [8.011, 5.513, 12.594], [8.537, 1.519, 5.321], [8.112, 7.9, 5.987], [5.745, 7.101, 8.746], [7.882, 7.853, 7.608], [10.353, 6.924, 7.857], [9.988, 3.605, 10.222], [0.676, 0.369, 10.874], [0.088, 7.528, 9.356], [9.739, 10.267, 10.514], [7.684, 6.765, 11.675], [0.118, 6.139, 10.144], [7.291, 6.694, 8.597], [4.309, 4.074, 6.894], [5.461, 8.151, 15.59], [7.991, 9.482, 12.79], [3.362, 9.729, 8.403], [4.557, 2.524, 7.206], [8.149, 4.062, 5.596], [8.451, 0.153, 7.47], [8.473, 1.536, 8.338], [9.633, 8.773, 9.911], [4.071, 10.257, 9.764], [7.405, 5.312, 7.749], [1.496, 8.32, 9.351], [3.285, 7.091, 7.969], [7.002, 2.208, 8.408], [9.685, 7.836, 5.553], [4.42, 1.125, 14.745], [8.803, 4.823, 13.866], [7.985, 6.602, 10.069], [4.514, 8.256, 13.351], [8.386, 5.242, 15.381], [1.972, 0.579, 11.861], [2.889, 3.001, 13.236], [9.029, 1.001, 9.745], [10.32, 4.646, 13.411], [4.376, 4.826, 8.328], [2.87, 5.373, 11.325], [6.12, 7.119, 11.724], [3.447, 4.333, 12.48], [0.571, 4.616, 9.652], [0.984, 4.418, 8.085], [3.182, 0.608, 10.79], [1.74, 2.185, 12.336], [9.368, 2.627, 7.578], [8.155, 9.909, 14.368], [7.318, 6.586, 5.423], [1.026, 5.926, 5.827], [5.529, 4.662, 5.968], [8.524, 1.091, 17.825], [3.317, 6.433, 21.46], [5.804, 1.187, 23.219], [3.317, 9.933, 21.462], [3.199, 1.118, 17.94], [5.847, 6.434, 21.262], [0.6, 6.429, 21.283], [4.598, 4.715, 19.646], [5.804, 4.685, 23.216], [3.005, 1.18, 23.28], [4.577, 1.227, 19.58], [8.244, 8.181, 23.282], [0.559, 4.68, 23.239], [5.804, 8.19, 23.212], [8.574, 2.926, 21.468], [4.07, 3.002, 17.651], [5.915, 10.074, 19.117], [0.574, 9.982, 19.068], [1.835, 1.192, 19.472], [9.882, 4.706, 19.668], [5.037, 8.178, 19.533], [5.846, 9.94, 21.258], [1.856, 6.43, 22.863], [5.107, 10.213, 14.504], [2.389, 3.976, 16.645], [0.796, 6.377, 19.176], [9.692, 1.178, 21.763], [5.692, 3.044, 19.055], [7.097, 9.932, 22.847], [9.78, 1.074, 19.576], [0.601, 9.932, 21.282], [9.987, 10.244, 17.338], [1.685, 4.532, 18.569], [1.856, 2.929, 22.862], [7.105, 4.593, 19.568], [9.689, 4.678, 21.765], [-0.227, 8.181, 19.618], [7.097, 6.431, 22.85], [1.856, 9.931, 22.863], [8.573, 9.929, 21.466], [7.007, 1.371, 19.119], [1.504, 2.258, 17.248], [5.849, 2.93, 21.26], [0.616, 2.848, 19.073], [9.924, 6.315, 17.59], [7.016, 3.379, 17.422], [7.097, 2.928, 22.849], [3.004, 8.18, 23.279], [4.435, 4.683, 21.743], [6.875, 3.434, 15.446], [5.818, 6.274, 19.193], [0.601, 2.925, 21.28], [3.32, 2.932, 21.464], [8.477, 4.745, 18.155], [3.594, 8.262, 17.224], [0.863, 5.291, 16.053], [4.434, 8.184, 21.741], [4.436, 1.183, 21.743], [10.307, 7.382, 15.49], [0.56, 8.182, 23.24], [8.243, 4.678, 23.28], [7.446, 9.649, 17.919], [9.69, 8.181, 21.765], [9.502, 2.948, 17.814], [7.414, 6.542, 18.001], [3.993, 1.814, 13.327], [0.56, 1.182, 23.24], [8.246, 1.177, 23.281], [8.052, 1.333, 15.816], [8.574, 6.43, 21.47], [3.003, 4.682, 23.278], [2.09, 9.808, 17.732], [8.068, 3.327, 13.77], [9.831, 2.597, 12.191], [5.483, 2.155, 15.323], [1.928, 10.134, 13.122], [4.746, 5.711, 16.226], [2.301, 7.305, 18.425], [1.172, 10.22, 15.376], [1.86, 6.493, 14.189], [5.736, 5.051, 15.62], [7.881, 7.978, 16.331], [4.834, 6.473, 17.407], [2.078, 6.551, 12.036], [4.982, 8.856, 14.537], [3.184, 0.929, 15.766], [2.644, 8.357, 15.539], [9.89, 1.05, 14.306], [4.602, 10.039, 17.626], [8.724, 0.682, 14.823], [0.019, 6.322, 16.321], [3.442, 5.588, 15.819]]}, "run_times": ["melt and quench of 2 cells with the learned potential PET-MAD, 64 runs (164 atoms): 2,577 to 6,967 s each on 4 vCPUs (AMD EPYC, Intel Xeon).", "r²SCAN relaxation, 128 runs (164 atoms): 108 to 1,309 s each on 16 vCPUs (AMD EPYC, Intel Xeon).", "HSE06 single point, 4 runs (164 atoms): 462 to 639 s each on 16 vCPUs (AMD EPYC)."]}